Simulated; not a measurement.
{"formula": "Ga4SnS7", "space_group": "Pc", "property": "the gap, split-off energies, and Rashba and valley splittings of an insulator", "method": {"name": "a study of the band edges with spin–orbit coupling, starting from the crystal as relaxed in r²SCAN", "program": "dft", "settings": {"functional": "r2SCAN"}, "run_in": "r²SCAN with spin–orbit coupling", "as_run": ["The DFT code calculated the crystal again in r²SCAN with spin–orbit coupling, self-consistently and with no atom moved."], "in_general": "The DFT code finds the band edges self-consistently with spin–orbit coupling, on the ground state's structure. A Rashba or other linear coefficient is half the slope at which the spins' branches part, from where time reversal joins them. In r²SCAN, split-off energies lie typically 5% under the measurements in Carrier and Wei (arXiv:cond-mat/0403409). One giant Rashba splitting matches Sakano's photoemission (arXiv:1205.3005). The gaps are too narrow. The DFT code gives the levels and spins. Our own scripts take their differences and slopes, and take the crystal field out of a split-off energy by Hopfield's model."}, "notes": ["The DFT code calculated the crystal again in r²SCAN with spin–orbit coupling, self-consistently and with no atom moved."], "values": {"band_gap_with_spin–orbit_coupling_in_r²SCAN_in_eV": 2.69, "split-off_energy_of_the_valence_edge_in_r²SCAN_in_eV": null, "spin_splitting_at_the_valence_edge_in_r²SCAN_in_meV": 0, "linear_coefficient_of_the_valence_edge's_spin_splitting_in_r²SCAN_in_eV_Å": 0.02, "share_of_Rashba's_pattern_in_the_valence_edge's_spins_in_r²SCAN_in_%": 0, "share_of_the_valence_edge's_spins_on_one_axis_in_r²SCAN_in_%": null, "overall_share_of_the_valence_edge's_spins_on_one_axis_in_r²SCAN_in_%": null, "split-off_energy_of_the_conduction_edge_in_r²SCAN_in_eV": null, "spin_splitting_at_the_conduction_edge_in_r²SCAN_in_meV": 0, "linear_coefficient_of_the_conduction_edge's_spin_splitting_in_r²SCAN_in_eV_Å": 0.02, "share_of_Rashba's_pattern_in_the_conduction_edge's_spins_in_r²SCAN_in_%": 0, "share_of_the_conduction_edge's_spins_on_one_axis_in_r²SCAN_in_%": null, "overall_share_of_the_conduction_edge's_spins_on_one_axis_in_r²SCAN_in_%": null, "valley_splitting_of_the_valence_edge_in_r²SCAN_in_meV": 0}, "structure": {"cell": {"a": 7.31, "b": 6.42, "c": 12.515, "beta": 106.36}, "sites": [["Ga", "2a", 0, 0.0605, 0], ["Ga", "2a", 0.2491, 0.4251, 0.508], ["Ga", "2a", 0.3703, 0.2469, 0.2424], ["Ga", "2a", 0.5044, 0.0726, 0.0022], ["Sn", "2a", 0.8489, 0.3677, 0.1984], ["S", "2a", 0.0916, 0.0642, 0.1915], ["S", "2a", 0.2163, 0.2435, 0.9294], ["S", "2a", 0.3629, 0.4198, 0.6924], ["S", "2a", 0.4771, 0.2628, 0.4367], ["S", "2a", 0.6029, 0.0608, 0.1935], ["S", "2a", 0.7325, 0.2586, 0.9565], ["S", "2a", 0.9626, 0.2702, 0.4358]], "relaxed_in": "r²SCAN", "starting_structure": "a measured one from the Crystallography Open Database"}, "notes_on_the_results": {"notes": ["Band gap with the coupling: 2.69 eV, indirect, from the zone-boundary point k = (0.5, 0, 0) to Γ, against 2.70 eV without it. Here k is in the reciprocal axes of the conventional cell.", "Without the coupling, neither edge is a threefold level that lies clear of the other bands, so no split-off energy is given.", "Spins at the valence edge: the band's two branches lie within 1 meV of each other. Near the zone-boundary point k = (0.5, 0, 0) they have no splitting that is linear in k, or one with a coefficient under 0.05 eV Å. The fit gives about 0.019, which is too small for this tool to resolve.", "Spins at the conduction edge: the band's two branches lie within 1 meV of each other. Near Γ they have no splitting that is linear in k, or one with a coefficient under 0.05 eV Å. The fit gives about 0.020, which is too small for this tool to resolve."]}, "run_times": {"this_calculation": ["r²SCAN+SOC single point with band energies (24 atoms, 24 k-points, with a search for the band edges over many further k-points): 3.9 min on 16 vCPUs (AMD EPYC)."]}}